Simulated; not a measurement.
{"formula": "ZnInGaTeS3", "space_group": "P1", "property": "spin–orbit splittings at the band edges", "method": {"name": "r²SCAN with spin–orbit coupling", "program": "dft", "known_error": "In our tests on 11 semiconductors with no atom heavier than tellurium, r²SCAN's split-off energies were typically 5% under the measured ones (in Carrier and Wei, arXiv:cond-mat/0403409), while its gaps are usually too narrow, and its spin splittings have had only one test against measurement (Sakano et al., arXiv:1205.3005)."}, "notes": ["The bands, and so the gap, were made self-consistent with spin–orbit coupling, with no atom moved.", "Coordinates of k are in the reciprocal axes of the conventional cell.", "The remaining notes are on the crystal's structure and ground state.", "The gap in r²SCAN+rVV10 is typically 20 to 30% too narrow, by our tests."], "caution": "Some of these results are doubtful; see the notes after them.", "structure": {"cell": {"a": 5.664, "b": 5.676, "c": 6.558, "alpha": 113.24, "beta": 113.09, "gamma": 92.3}, "sites": [["Zn", "1a", 0, 0, 0], ["In", "1a", 0.4849, 0.5231, 0.0073], ["Ga", "1a", 0.2627, 0.7867, 0.5229], ["Te", "1a", 0.8796, 0.3762, 0.3075], ["S", "1a", 0.116, 0.1196, 0.7438], ["S", "1a", 0.3606, 0.9047, 0.2647], ["S", "1a", 0.6156, 0.6595, 0.743]], "relaxed_in": "r²SCAN+rVV10", "starting_structure": "a calculated one from the Open Quantum Materials Database"}, "values": {"r²SCAN_gap_without_the_coupling_eV": 1.94, "r²SCAN_gap_with_the_coupling_eV": 1.89, "valence_top_at": "near k = (0.02, −0.02, 0)", "conduction_bottom_at": "near k = (0.01, 0, 0)", "valence_spin_splitting_meV": 10, "valence_spin_splitting_coefficient_α_eV_Å": 0.21, "conduction_spin_splitting_meV": 7, "conduction_spin_splitting_coefficient_α_eV_Å": 0.31}, "ground_state": {"method": "r²SCAN+rVV10", "program": "dft", "energy_above_hull_meV_per_atom": 49, "magnetic_order": "none"}, "notes_on_the_results": {"notes": ["Without the coupling, the valence edge at Γ has three levels within 376 meV. With it, the second pair of levels there lies 265 meV lower than the first, and the third 536 meV lower. The closest fit to one threefold level has a split-off energy of 312 meV. That doesn't count as a value, since levels so far apart may be unrelated, and fit by chance.", "Without the coupling, the conduction edge isn't a threefold level that lies clear of the other bands, so it gets no split-off energy.", "Spins at the valence edge: the band's two branches lie 10 meV apart. The edge lies 0.032 Å⁻¹ from Γ, where time reversal makes them meet, and 1.8 meV higher than the band there. Near Γ they part by 2αk, with a linear coefficient α of 0.21 eV Å roughly along [3 −2 −2], 0.05 roughly along [1 2 0], and next to nothing at right angles to both. The spins keep mostly to one axis, roughly along [3 2 2]. Their component along it makes up 95% of their squared length, with each direction of k weighted by its splitting squared. Rashba's pattern makes up 61% of the spins' squared length, with the same weights.", "Spins at the conduction edge: the band's two branches lie 6.8 meV apart. The edge lies 0.013 Å⁻¹ from Γ, where time reversal makes them meet, and under 1 meV lower than the band there. Near Γ they part by 2αk, with a linear coefficient α of 0.31 eV Å roughly along [3 −3 −2], 0.25 roughly along [1 1 1], and next to nothing at right angles to both. The spins circle round the point at right angles to k, in Rashba's pattern. Their component along any one axis makes up at most 62% of their squared length, with each direction of k weighted by its splitting squared. Rashba's pattern makes up 98% of the spins' squared length, with the same weights."]}, "run_times": {"this_property": ["r²SCAN single point (7 atoms, 4×4×4 k-mesh): 15 s on 4 vCPUs (AMD EPYC).", "r²SCAN single point (7 atoms, 294 k-points): 17 s on 16 vCPUs (AMD EPYC).", "r²SCAN single point with band energies (7 atoms, 4×4×4 k-mesh, bands at 202 k-points): 14 s on 16 vCPUs (AMD EPYC).", "r²SCAN single point with band energies (7 atoms, 4×4×4 k-mesh, bands at 22 k-points): 14 s on 4 vCPUs (AMD EPYC).", "r²SCAN+SOC single point with band energies (7 atoms, 4×4×4 k-mesh, with a search for the band edges over many further k-points): 31 s on 16 vCPUs (AMD EPYC).", "Together these used 18 vCPU-minutes."]}}